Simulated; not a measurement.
{"formula": "CuTi2S4", "space_group": "R-3m", "property": "magnetic moments under pressure", "method": {"name": "r²SCAN, from cells of slightly less and more volume with the shape and atoms relaxed, at 0 K", "program": "dft", "known_error": "In our tests of r²SCAN on three strongly magnetic metals, the net moment's fall with pressure was within 12% of the measured one in two of them, but three times too small in YFe₂, and in 29 crystals whose d ln m/d ln V was 1 or more, another meta-GGA found no magnetic order in half, and typically differed by a factor of two in the rest."}, "notes": ["The remaining notes are on the crystal's structure and ground state.", "A real form can lie above another if it is made at high pressure or temperature. DFT can also misrank two forms, as r²SCAN puts rutile above anatase, and hcp Co above bcc.", "Without a U, r²SCAN can turn an insulating sulfide or selenide with moments into a metal, as r²SCAN did GaV₄S₈ in our tests, though most such metals had no gap in HSE06 either.", "r²SCAN can give a metal moments that are too large, or that the real one lacks, and can choose the wrong order."], "caution": "The crystal's structure or ground state is in some doubt; see the notes after the results.", "values": {"log_moment_slope_with_log_volume": 1.33, "hydrostatic_bulk_modulus_GPa": 98.6}, "structure": {"cell": {"a": 7.022, "c": 34.694}, "sites": [["Cu", "6c", 0, 0, 0.1465], ["Cu", "6c", 0, 0, 0.3127], ["Ti", "3a", 0, 0, 0], ["Ti", "3b", 0, 0, 0.5], ["Ti", "18h", 0.1662, 0.8338, 0.2511], ["S", "6c", 0, 0, 0.2115], ["S", "6c", 0, 0, 0.3767], ["S", "18h", 0.1593, 0.8407, 0.5422], ["S", "18h", 0.1603, 0.8397, 0.9563]], "relaxed_in": "r²SCAN", "starting_structure": "a measured one from the Crystallography Open Database"}, "ground_state": {"method": "r²SCAN", "program": "dft", "energy_above_hull_meV_per_atom": 22, "magnetic_order": "ferromagnetic", "kind_of_order_is_decided_in_this_method": false}, "notes_on_the_results": {"notes": ["With 2% less and more volume (steps of 0.02 in ln V), and the shape and atoms relaxed, in the same magnetic order, the pressure changes by +2.07 and −1.87 GPa, which is a bulk modulus of 98.6 GPa. Each 1% of volume changes a by 0.35% and c by 0.30%.", "The integral of the spin density's size, which is 0.19 μB per atom, changes by −2.84% when squeezed and by +2.47% when stretched, so d ln m/d ln V is 1.33. The net moment changes by −0.012 and +0.011 μB per formula unit.", "The remaining notes are on the crystal's structure and ground state.", "The crystal lies 22 meV per atom above another structure of this formula, a measured one (COD 4311684) in space group Fd-3m.", "The magnetic order is undecided, since the lowest states are too close to rank with confidence."]}, "run_times": {"this_property": ["r²SCAN relaxation in a fixed cell, 5 runs (28 atoms, 196 k-points, spin-polarised): from 69 s (3 steps) to 2.1 min (5 steps) on 16 vCPUs (AMD EPYC), summing to 7.6 min."]}}